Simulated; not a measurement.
{"formula": "Mn7BO12", "space_group": "I4_1/acd", "property": "relaxed structure and formation energy", "method": {"name": "r²SCAN+U (U = 1.7 eV on Mn)", "program": "dft", "known_error": "On oxides and halides with a U in our tests, it missed measured formation enthalpies by 0.03 eV per atom and volumes by 1% on average. Its competing phases and elements may have used any of our builds. Put on one zero, their energies agreed within 0.13 meV per atom in nine of ten, but about one magnetic run in fifty ended in another state."}, "notes": ["A learned potential took the relaxation's first steps, and DFT finished it. No distortion of lower symmetry was looked for, except any that an order of spins or orbitals brings, so the crystal may be unstable against one.", "The hull is built from a list of measured and predicted phases of these elements, in the same method. Most of those were relaxed by a learned potential and then loosely by DFT, which in a few left the potential's cell as it was.", "The energies of the metals with a U, and of O₂, F₂ and Cl₂, each have a shift that is fitted to measured formation enthalpies.", "The states at the Fermi level are averaged over about 0.1 eV.", "A label such as Mn1 counts that element's sites, in the structure's order.", "The formation energy is relative to Mn's fitted energy, α-rhombohedral B and O₂'s fitted energy.", "Our list of phases has no other structure of this formula, so none was compared.", "r²SCAN+U can choose the wrong magnetic order, or give one to a crystal that really has none."], "caution": "Some of these results are doubtful; see the notes after them.", "values": {"formation_energy_eV_per_atom": -2.103, "energy_above_hull_meV_per_atom": 0, "band_gap_eV": 0.0, "states_at_fermi_level_per_eV_per_atom": 0.34, "unenhanced_sommerfeld_coefficient_mJ_per_K2_per_mol_of_atoms": 0.8, "density_g_per_cm3": 4.92, "volume_Å3_per_atom": 9.91, "magnetic_order": "ferromagnetic", "kind_of_order_is_decided_in_this_method": false, "net_moment_μB_per_formula_unit": 28.0, "dimensions_of_bonding": 3, "is_polar": false, "nearest_neighbours_Å": {"B–O": 1.49, "Mn–O": 1.85}, "neighbours": {"Mn1": "8 O (4 at 2.15 and 4 at 2.42 Å) [distorted MnO₈ cube]", "Mn2": "6 O (2 at 1.85, 2 at 2.07 and 2 at 2.08 Å) [MnO₆ octahedron, uneven bonds, angles 82 to 98°]", "Mn3 and Mn4": "6 O (4 at 1.90 to 1.95 and 2 at 2.25 to 2.29 Å)", "B": "4 O at 1.49 Å", "O1": "1 B at 1.49 Å and 3 Mn (1 at 2.08, 1 at 2.25 and 1 at 2.29 Å)", "O2": "4 Mn at 1.92 to 2.15 Å", "O3": "4 Mn (3 at 1.85 to 1.94 and 1 at 2.42 Å)"}, "shortest_distances_of_other_pairs_Å": {"Mn–Mn": 3.08}, "lowest_mixture_of_other_formulas": [{"formula": "Mn2O3", "space_group": "Pbca", "share_of_atoms": 0.75, "formation_energy_eV_per_atom": -2.018, "structure_is_from": "the Materials Project"}, {"formula": "MnBO3", "space_group": "C2/c", "share_of_atoms": 0.25, "formation_energy_eV_per_atom": -2.346, "structure_is_from": "the Materials Project"}], "energy_above_that_mixture_meV_per_atom": -4}, "structure": {"origin_choice": 2, "cell": {"a": 9.285, "c": 18.39}, "sites": [["Mn", "8b", 0, 0.25, 0.125], ["Mn", "16c", 0, 0, 0], ["Mn", "16e", 0.0301, 0, 0.25], ["Mn", "16f", 0.2344, 0.4844, 0.125], ["B", "8a", 0, 0.25, 0.375], ["O", "32g", 0.0756, 0.1424, 0.9215], ["O", "32g", 0.1128, 0.1081, 0.6976], ["O", "32g", 0.1438, 0.0795, 0.0571]], "relaxed_in": "r²SCAN+U (U = 1.7 eV on Mn)", "before_relaxation": {"source": "a guess, made by putting other elements into another crystal's structure, and relaxing or resizing it with learned potentials", "space_group": "I4_1/acd", "origin_choice": 2, "cell": {"a": 9.302, "c": 18.471}, "sites": [["Mn", "8b", 0, 0.25, 0.125], ["Mn", "16c", 0, 0, 0], ["Mn", "16e", 0.0298, 0, 0.25], ["Mn", "16f", 0.2333, 0.4833, 0.125], ["B", "8a", 0, 0.25, 0.375], ["O", "32g", 0.0671, 0.1357, 0.9216], ["O", "32g", 0.1138, 0.1103, 0.6985], ["O", "32g", 0.148, 0.0758, 0.0556]]}}, "notes_on_the_results": {"notes": ["Through its 8 O, Mn1 shares edges with 12 Mn. Through their 6 O, Mn2 to Mn4 each share edges with 6 Mn, and corners with 4 Mn (Mn–O–Mn 121 to 128°) and 2 B. Through its 4 O, B shares corners with 12 Mn.", "The relaxed crystal is itself among the listed phases, one built by analogy with a form of Mn₇SiO₁₂.", "Occupations of the d shells' natural orbitals, out of 1 for each spin, with U = 1.7 eV on Mn: Mn1, majority 1.00 × 2, 0.99, 0.98, 0.91 and minority 0.11, 0.07, 0.05, 0.03 × 2; Mn2, majority 0.99 × 3, 0.88, 0.50 and minority 0.25, 0.17, 0.09, 0.07, 0.04; Mn3, majority 0.99 × 3, 0.97, 0.52 and minority 0.23, 0.14, 0.08, 0.05 × 2; Mn4, majority 0.99 × 3, 0.95, 0.51 and minority 0.24, 0.15, 0.08, 0.05 × 2.", "The electrons with a U may settle in several states, and this is the lowest that a search found in this cell.", "Its Fermi level lies about 0.2 eV below a gap of about 0.3 eV, with 4 holes between them for every 80 atoms.", "The crystal comes out as a metal with its U, which suits insulators: a U favours moments, and an order of charges or orbitals that would open a gap can be missed."]}, "run_times": {"relaxation_and_ground_state": ["The learned potential PET-OMat, first guess at the structure, which DFT may not use (80 atoms): 19 s on 4 vCPUs (AMD EPYC).", "r²SCAN+U single point, 22 runs (spin-polarised): from 18 s (80 atoms, 9 k-points, light settings) to 2.6 min (160 atoms, 16 k-points, light settings) on 16 vCPUs (Intel Xeon), summing to 27 min.", "r²SCAN+U search for the lowest filling of the orbitals, 2 runs (80 atoms, 9 k-points, spin-polarised, light settings): 65 to 85 s each on 16 vCPUs (Intel Xeon).", "r²SCAN+U relaxation, 2 runs (80 atoms, 75 k-points, spin-polarised): 2.7 min (6 steps) and 4.0 min (7 steps) on 16 vCPUs (Intel Xeon).", "r²SCAN+U single point with band energies, 2 runs (80 atoms, 147 k-points, spin-polarised): 82 s (bands at 3 k-points) and 4.4 min (bands at 49 k-points) on 16 vCPUs (Intel Xeon).", "Together these used 11 vCPU-hours."]}}